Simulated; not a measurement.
{"formula": "Sr3Al2", "space_group": "Cmmm", "property": "magnetic ground state among collinear orders", "method": {"name": "r²SCAN", "program": "dft", "known_error": "On metals with no moment on V to Ni or in an f shell in our tests, it told rightly whether a magnet has a net moment or is an antiferromagnet in 4 of 7, gave moments to 7 of 18 that have no magnetic order, and made weak magnets' moments several times too large. Its competing phases and elements may have used any of our builds. Put on one zero, their energies agreed within 0.13 meV per atom in nine of ten, but about one magnetic run in fifty ended in another state."}, "notes": ["The moments are spins alone, and a site's is that within a sphere whose radius is about 0.4 of its atom's shortest bond.", "A label such as Sr1 counts that element's sites, in the structure's order.", "The polarisation is averaged over about 0.1 eV."], "caution": "Some of these results are doubtful; see the notes after them.", "values": {"magnetic_order": "ferromagnetic", "kind_of_order_is_decided_in_this_method": false, "net_moment_μB_per_formula_unit": 0.46, "magnetisation_T": 0.028, "site_moments_μB": {"Sr1": 0.04}, "spin_polarisation_at_fermi_level_percent": 0, "list_of_orders": [{"order": "parallel spins", "energy_meV_per_magnetic_atom": 0}, {"order": "no moments", "energy_meV_per_magnetic_atom": 5.2}]}, "structure": {"cell": {"a": 4.568, "b": 16.883, "c": 4.984}, "sites": [["Sr", "2a", 0, 0, 0], ["Sr", "4j", 0, 0.3482, 0.5], ["Al", "4i", 0, 0.2094, 0]], "relaxed_in": "r²SCAN", "starting_structure": "a calculated one from the Alexandria database"}, "ground_state": {"method": "r²SCAN", "program": "dft", "energy_above_hull_meV_per_atom": 46}, "notes_on_the_results": {"notes": ["By their coarse meshes of k-points, the list's energies can be several meV off.", "Learned potentials relaxed some other structures of this formula and put them higher, and DFT didn't calculate them, so one may still be lower.", "The magnetic order is undecided, since a rougher run with opposed spins, which are slight within the atomic spheres, ended near or below parallel spins and wasn't followed up. The values are for the lowest of the other states. DFT often gives a metal weak moments that the real one lacks, so this one's may not be real.", "No state is clearly lower than this one, of those found from seven collinear starts. The list's distances and energies, per Sr or Al atom, are from rougher runs with fewer k-points, on the structure relaxed from parallel spins. With the two compared states relaxed and with the full k-points, the best other state lies 4.5 meV per Sr or Al atom higher. Most of the moment lies outside the spheres of the atoms that count as magnetic, so these energies aren't couplings between those atoms' spins. One rougher run, whose opposed spins are slight within the atomic spheres, ended 1.6 meV per Sr or Al atom below parallel spins, and isn't counted among the other states. So parallel spins may lead by less or not at all."]}}